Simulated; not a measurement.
{"formula": "CuAu6", "space_group": "R-3m", "property": "Mössbauer parameters", "of": {"nucleus": "197Au"}, "method": {"name": "r²SCAN", "program": "dft", "known_error": "Those of linear gold(I) were 11 to 38% too small, and those of square-planar gold(III) up to 1.9 mm/s off, most of all where the measured one is near zero."}, "notes": ["Spin–orbit coupling is left out, which can move the gradients at and beside Au. In our tests it moved some heavy elements' by next to nothing, and Bi's in Bi₂Se₃ by over half."], "structure": {"cell": {"a": 4.564, "c": 19.63}, "sites": [["Cu", "3a", 0, 0, 0], ["Au", "6c", 0, 0, 0.1391], ["Au", "6c", 0, 0, 0.2882], ["Au", "6c", 0, 0, 0.4279]], "relaxed_in": "r²SCAN", "starting_structure": "a calculated one from the Alexandria database"}, "values": {"sites": {"Au1": {"isomer_shift_mm_per_s": null, "quadrupole_splitting_mm_per_s": 0.37, "Vzz_1e21_V_per_m2": 3.52, "asymmetry": 0, "Vzz_axis": "along c (along its bonds to Au and Cu)"}, "Au2": {"isomer_shift_mm_per_s": null, "quadrupole_splitting_mm_per_s": -0.18, "Vzz_1e21_V_per_m2": -1.74, "asymmetry": 0, "Vzz_axis": "along c (towards a neighbouring Au)"}, "Au3": {"isomer_shift_mm_per_s": null, "quadrupole_splitting_mm_per_s": -0.04, "Vzz_1e21_V_per_m2": -0.38, "asymmetry": 0, "Vzz_axis": "along c (towards a neighbouring Au)"}}}, "ground_state": {"method": "r²SCAN", "program": "dft", "energy_above_hull_meV_per_atom": 44, "magnetic_order": "none"}, "notes_on_the_results": {"notes": ["The parameters are for atoms at rest. Velocities are for the γ ray of 77.3 keV. The splitting has the sign of eQVzz, for the ground level's tabulated quadrupole moment Q of +547 mb (Stone, IAEA, INDC(NDS)-0833, 2021). A site's number counts its element's sites in the structure's order.", "At Au1 the isomer shift comes out as −0.22 mm/s.", "At Au2 the isomer shift comes out as −0.09 mm/s.", "At Au3 the isomer shift comes out as −0.08 mm/s.", "By Löwdin's projections in the DFT code, Au1's d orbitals hold 9.77 electrons, and dxy + dx²−y² − (dxz + dyz)/2 − dz² is −0.01, with z along the axis of Vzz; Au2's d orbitals hold 9.78 electrons, and dxy + dx²−y² − (dxz + dyz)/2 − dz² is +0.01, with z along the axis of Vzz; Au3's d orbitals hold 9.76 electrons, and dxy + dx²−y² − (dxz + dyz)/2 − dz² is 0.00, with z along the axis of Vzz. These counts move charge from anions to cations, so they compare only between sites with like neighbours, and to about 0.03 electron. A positive imbalance makes Vzz more positive, but uneven p orbitals, which aren't counted, often outweigh it.", "The isomer shift is against a source in Pt, from the density at the nucleus by a straight line that is fitted to the measured shifts of 12 sites. It misses those by nearly a fifth of their range, so the shift isn't given as a value."]}, "run_times": {"this_property": ["r²SCAN single point with electric field gradients (7 atoms, 4,000 k-points): 1.7 min on 4 vCPUs (Intel Xeon).", "r²SCAN single point with electric field gradients on a coarser k-mesh as a check (7 atoms, 1,568 k-points): 50 s on 4 vCPUs (Intel Xeon).", "r²SCAN single point (7 atoms, 864 k-points): 20 s on 4 vCPUs (AMD EPYC).", "Together these used 11 vCPU-minutes."]}}